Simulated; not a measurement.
{"formula": "Cr2RuN", "space_group": "R3m", "property": "altermagnetism and spin splitting", "method": {"name": "r²SCAN", "program": "dft", "known_error": "Its classing of a given order agreed with a second analysis for all 137 antiferromagnets in our tests, so it is as sure as the calculated order and structure."}, "notes": ["The remaining notes are on the crystal's structure and ground state.", "A non-collinear magnetic order, of which none was calculated, may be lower.", "r²SCAN can give a metal moments that are too large, or that the real one lacks, and can choose the wrong order.", "r²SCAN puts the magnetic metals Cr, Fe and Co too low in energy beside many of their compounds, so this crystal's energy above the hull may be too high."], "caution": "The crystal's structure or ground state is in some doubt; see the notes after the results.", "structure": {"cell": {"a": 2.757, "c": 19.9}, "sites": [["Cr", "3a", 0, 0, 0], ["Cr", "3a", 0, 0, 0.2114], ["Ru", "3a", 0, 0, 0.4408], ["N", "3a", 0, 0, 0.6042]], "relaxed_in": "r²SCAN", "starting_structure": "a calculated one from the Alexandria database"}, "values": {"is_altermagnet": false, "largest_spin_moment_within_a_sphere_μB": 2.08}, "ground_state": {"method": "r²SCAN", "program": "dft", "energy_above_hull_meV_per_atom": 138, "magnetic_order": "antiferromagnetic"}, "notes_on_the_results": {"notes": ["In the calculated order, spins are opposed in 2/3 of the Cr1–Cr1 pairs at 2.76 Å and in 2/3 of the Cr2–Cr2 pairs at 2.76 Å. An element's sites are numbered as they come in the structure. The real crystal's pattern can be another.", "It isn't an altermagnet, since a translation takes one spin's atoms to the other's, which makes the two spins' bands the same at every k-point. None of the orders that were searched is one.", "The remaining notes are on the crystal's structure and ground state.", "In its magnetic order, a distortion strains the crystal by up to 1.3% and shifts atoms by up to 0.06 Å, which is averaged out in the structure that is given."]}}